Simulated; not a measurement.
{"formula": "Ba2P2TeO9", "space_group": "P-1", "property": "spin–orbit splittings at the band edges", "method": {"name": "r²SCAN with spin–orbit coupling", "program": "dft", "known_error": "In our tests on 11 semiconductors with no atom heavier than tellurium, r²SCAN's split-off energies were typically 5% under the measured ones (in Carrier and Wei, arXiv:cond-mat/0403409), while its gaps are usually too narrow, and its spin splittings have had only one test against measurement (Sakano et al., arXiv:1205.3005)."}, "notes": ["The bands, and so the gap, were made self-consistent with spin–orbit coupling, with no atom moved.", "The crystal has an inversion, which with time reversal keeps every level twofold, so no band's spins are split.", "Coordinates of k are in the reciprocal axes of the conventional cell.", "The remaining notes are on the crystal's structure and ground state.", "The gap in r²SCAN is typically 20 to 30% too narrow, by our tests."], "structure": {"cell": {"a": 6.955, "b": 7.407, "c": 8.934, "alpha": 76.84, "beta": 80.1, "gamma": 75.66}, "sites": [["Ba", "2i", 0.1027, 0.3834, 0.2434], ["Ba", "2i", 0.3673, 0.8052, 0.4173], ["P", "2i", 0.1381, 0.1213, 0.6463], ["P", "2i", 0.3775, 0.5193, 0.8172], ["Te", "2i", 0.3525, 0.8883, 0.9555], ["O", "2i", 0.0366, 0.7083, 0.3494], ["O", "2i", 0.0687, 0.9352, 0.6745], ["O", "2i", 0.199, 0.5261, 0.94], ["O", "2i", 0.2767, 0.1104, 0.7763], ["O", "2i", 0.2799, 0.149, 0.4942], ["O", "2i", 0.3302, 0.5211, 0.6568], ["O", "2i", 0.3792, 0.0726, 0.0998], ["O", "2i", 0.4476, 0.6544, 0.1439], ["O", "2i", 0.4688, 0.6999, 0.8051]], "relaxed_in": "r²SCAN", "starting_structure": "a calculated one from the Materials Project"}, "values": {"r²SCAN_gap_without_the_coupling_eV": 4.15, "r²SCAN_gap_with_the_coupling_eV": 4.12, "valence_top_at": "near k = (0.38, 0.46, 0.42)", "conduction_bottom_at": "zone-boundary point k = (0.5, 0.5, 0)", "valence_spin_splitting_meV": 0, "valence_spin_splitting_coefficient_α_eV_Å": 0, "conduction_spin_splitting_meV": 0, "conduction_spin_splitting_coefficient_α_eV_Å": 0}, "ground_state": {"method": "r²SCAN", "program": "dft", "energy_above_hull_meV_per_atom": 0, "magnetic_order": "none"}, "notes_on_the_results": {"notes": ["Without the coupling, neither edge is a threefold level that lies clear of the other bands, so no split-off energy is given."]}, "run_times": {"this_property": ["r²SCAN+SOC single point with band energies (28 atoms, 24 k-points, with a search for the band edges over many further k-points): 25 s on 16 vCPUs (AMD EPYC)."]}}